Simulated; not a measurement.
{"formula": "Ti2CuAu", "space_group": "P4mm", "property": "electric field gradients and quadrupole couplings", "method": {"name": "r²SCAN", "program": "dft", "known_error": "These runs use's own PAW data, which differ from the ground state's."}, "notes": ["The gradients are for atoms at rest. Vzz is the tensor's principal value of largest size. A coupling is the size of eQVzz/h, for the isotope's tabulated quadrupole moment Q (Stone, IAEA, INDC(NDS)-0833, 2021). A site's number counts its element's sites in the structure's order.", "Spin–orbit coupling is left out, which can move the gradients at and beside Au. In our tests it moved some heavy elements' by next to nothing, and Bi's in Bi₂Se₃ by over half."], "caution": "Some of these results are doubtful; see the notes after them.", "values": {"sites": {"Ti1": {"Vzz_1e21_V_per_m2": 2.08, "asymmetry": 0.0, "isotope": "49Ti", "quadrupole_coupling_size_MHz": 12.4, "highest_NQR_line_MHz": 2.66}, "Ti2": {"Vzz_1e21_V_per_m2": 2.36, "asymmetry": 0.0, "isotope": "49Ti", "quadrupole_coupling_size_MHz": 14.1, "highest_NQR_line_MHz": 3.02}, "Cu": {"Vzz_1e21_V_per_m2": -2.79, "asymmetry": 0.0, "isotope": "63Cu", "quadrupole_coupling_size_MHz": 14.8, "highest_NQR_line_MHz": 7.41}, "Au": {"Vzz_1e21_V_per_m2": -17.1, "asymmetry": 0.0, "Vzz_axis": "along c (towards a neighbouring Ti)", "isotope": "197Au", "quadrupole_coupling_size_MHz": 226, "highest_NQR_line_MHz": 113}}}, "structure": {"cell": {"a": 3.218, "c": 5.975}, "sites": [["Ti", "1a", 0, 0, 0], ["Ti", "1b", 0.5, 0.5, 0.2778], ["Cu", "1a", 0, 0, 0.5001], ["Au", "1b", 0.5, 0.5, 0.7483]], "relaxed_in": "r²SCAN", "starting_structure": "a calculated one from the Open Quantum Materials Database"}, "ground_state": {"method": "r²SCAN", "program": "dft", "energy_above_hull_meV_per_atom": 6, "magnetic_order": "none"}, "notes_on_the_results": {"notes": ["By Löwdin's projections in the DFT code, Au's d orbitals hold 9.59 electrons, and dxy + dx²−y² − (dxz + dyz)/2 − dz² is +0.04, with z along the axis of Vzz. These counts move charge from anions to cations, so they compare only between sites with like neighbours, and to about 0.03 electron. A positive imbalance makes Vzz more positive, but uneven p orbitals, which aren't counted, often outweigh it.", "The gradient at Au is less sure than the known error says. Those of linear gold(I) were 11 to 38% too small, and those of square-planar gold(III) up to 1.9 mm/s off, most of all where the measured one is near zero.", "At Ti1, Ti2 and Cu, a coarser mesh of k-points may change the gradient by up to a quarter, or by 0.04 × 10²¹ V/m² where it is small."]}, "run_times": {"this_property": ["r²SCAN single point with electric field gradients (4 atoms, 16,250 k-points): 2.5 min on 4 vCPUs (Intel Xeon).", "r²SCAN single point with electric field gradients on a coarser k-mesh as a check (4 atoms, 6,300 k-points): 39 s on 4 vCPUs (Intel Xeon).", "r²SCAN single point (4 atoms, 3,388 k-points): 27 s on 4 vCPUs (AMD EPYC).", "Together these used 14 vCPU-minutes."]}}